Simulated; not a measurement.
{"formula": "Cr3NiSb4", "space_group": "P-3m1", "property": "plasma frequency and Fermi velocity", "method": {"name": "r²SCAN", "program": "The DFT code and BoltzTraP2 26.3.1", "known_error": "In our tests on 28 metals, its plasma frequencies missed the measured ones by 13% in the median and were mostly too high, most of all in the magnets Fe and FeSn, at 1.7 and 2.6 times the measured."}, "notes": ["BoltzTraP2 interpolated the bands from 362 irreducible k-points. The sums over the Fermi surface are at 300 K, without spin–orbit coupling. The plasma frequency is Drude's, unscreened. All electrons are taken to have one mean free path λ, which isn't calculated. Correlations that make electrons heavier are left out.", "These are the figures of the magnetic order that is given, and can change much with that order.", "The remaining notes are on the crystal's structure and ground state.", "r²SCAN puts the magnetic metals Cr, Fe and Co too low in energy beside many of their compounds, so one that has been made can seem unstable, most of all where that element is among its competing phases.", "r²SCAN can give a metal moments that are too large, or that the real one lacks, and can choose the wrong order.", "r²SCAN's large moments on Cr made several metals' volumes over 5% too large in our tests."], "values": {"plasma_frequency_eV": 3.31, "rms_fermi_velocity_1e5_m_per_s": 5.87, "resistivity_times_mean_free_path_1e-16_ohm_m2": 28.5, "lowest_plasma_frequency_eV": 2.58, "highest_plasma_frequency_eV": 3.61, "resistivity_times_mean_free_path_along_best_axis_1e-16_ohm_m2": 23.9, "resistivity_times_mean_free_path_along_worst_axis_1e-16_ohm_m2": 46.6, "spin_polarisation_of_current_percent": 33}, "structure": {"cell": {"a": 4.108, "c": 10.985}, "sites": [["Cr", "1a", 0, 0, 0], ["Cr", "2c", 0, 0, 0.254], ["Ni", "1b", 0, 0, 0.5], ["Sb", "2d", "1/3", "2/3", 0.1265], ["Sb", "2d", "1/3", "2/3", 0.6109]], "relaxed_in": "r²SCAN", "starting_structure": "a calculated one from the Materials Project"}, "ground_state": {"method": "r²SCAN", "program": "dft", "energy_above_hull_meV_per_atom": 23, "magnetic_order": "ferrimagnetic"}, "notes_on_the_results": {"notes": ["The plasma frequency is 3.61 eV in the ab plane and 2.58 along c, with a root mean square of 3.31.", "The resistivity times λ is 23.9 × 10⁻¹⁶ Ω m² in the ab plane and 46.6 along c, with a harmonic mean of 28.5.", "The mean plasma frequency is 2.70 eV for the majority spin and 1.91 eV for the minority spin, which add in squares. In these sums the two spins have 0.18 and 0.06 states per eV and atom, with root-mean-square velocities of 5.54 and 6.78 × 10⁵ m/s. With one relaxation time, the current's spin polarisation is 33%, in favour of the majority spin."]}, "run_times": {"this_property": ["r²SCAN single point with band energies, 5 runs (8 atoms, 576 k-points, spin-polarised): from 12 s (bands at 68 k-points) to 36 s (bands at 362 k-points) on 16 vCPUs (Intel Xeon), summing to 2.3 min.", "BoltzTraP2, band interpolation and Boltzmann transport, 3 runs (8 atoms, 13 bands): from 6 s (68 irreducible k-points) to 10 s (362 irreducible k-points) on 4 vCPUs (AMD EPYC), summing to 24 s.", "Together these used 38 vCPU-minutes."]}}